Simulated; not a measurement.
{"formula": "Mn2Fe2IrPtAl2", "space_group": "P-4m2", "property": "optical response and colour of a metal", "method": {"name": "r²SCAN", "program": "dft", "known_error": "In our tests on 21 metals, its reflectance near 633 nm missed the measured one by 4 percentage points in the median, but by 19 to 28 in copper, TiN and AuAl₂, and in an earlier test by 38 in VN."}, "notes": ["The spectrum is that of independent particles, without local fields or spin–orbit coupling. The free electrons' damping isn't calculated, but taken as 0.1 eV. The transitions between bands are smeared by 0.1 eV, and their lifetimes, which would smooth peaks and dips, are left out.", "A reflectance is a flat surface's at normal incidence, and the colour is that of its mirror reflection in daylight. They and ε are means over polarisations. The film is free-standing and has that mean ε, and the sunlight is AM1.5G. The sphere is far smaller than the wavelength, and a value for a range is a mean over photon energy.", "These are the figures of the magnetic order that is given, and can change much with that order. The plasma energy and colour can be far off if the moments are false. Its magnetic order, with its orbitals, has less symmetry than the structure, and so adds to any difference between polarisations. Domains, or warmth, would average that part out.", "The lowest plasmon is taken as the first energy at which ε₁ rises through zero with an ε₂ under 2, or under 5 if that zero is sharp. The strongest peak of energy loss can lie far higher. Over 8 eV ε₁ often grazes zero, so the plasmon can be many eV wide, and another zero could have counted. Its energy hasn't been tested against measurement.", "The remaining notes are on the crystal's structure and ground state.", "r²SCAN puts the magnetic metals Cr, Fe and Co too low in energy beside many of their compounds, so one that has been made can seem unstable, most of all where that element is among its competing phases.", "r²SCAN can give a metal moments that are too large, or that the real one lacks, and can choose the wrong order."], "caution": "The crystal's structure or ground state is in some doubt; see the notes after the results.", "values": {"unscreened_plasma_energy_of_free_electrons_eV": 2.94, "polarisation_of_plasmon_and_onset": "across c", "lowest_plasmon_eV": 18.33, "interband_onset_eV": null, "reflectance_percent": {"450 nm": 51, "550 nm": 55, "633 nm": 54, "650 nm": 53}, "permittivity_at_633_nm": {"ε1": 6.8, "ε2": 25}, "interband_ε2": {"0.5 eV": 45, "0.75 eV": 40, "1 eV": 27, "1.25 eV": 26, "1.5 eV": 30, "2 eV": 25, "3 eV": 16, "5 eV": 7.9}, "colour_CIELAB": {"L*": 79, "a*": 0, "b*": 3, "C*": 3}, "sunlight_absorbed_by_an_opaque_piece_percent": 45, "daylight_through_a_10_nm_film_percent": 19, "width_of_hyperbolic_range_eV": null, "absorption_of_a_small_sphere_in_water_um2_per_um3": {"400 to 700 nm": 13, "700 to 1350 nm": 4.4}, "mean_interband_ε2_from_800_to_2500_nm": 33}, "structure": {"cell": {"a": 4.062, "c": 6.568}, "sites": [["Mn", "2g", 0, 0.5, 0.2461], ["Fe", "1a", 0, 0, 0], ["Fe", "1c", 0.5, 0.5, 0.5], ["Ir", "1b", 0.5, 0.5, 0], ["Pt", "1d", 0, 0, 0.5], ["Al", "2g", 0, 0.5, 0.7533]], "relaxed_in": "r²SCAN", "starting_structure": "a calculated one from the Open Quantum Materials Database"}, "ground_state": {"method": "r²SCAN", "program": "dft", "energy_above_hull_meV_per_atom": 108, "magnetic_order": "ferrimagnetic"}, "notes_on_the_results": {"notes": ["The free electrons' plasma energy is 2.94 eV (3.2 across c and 2.2 along c). The plasmon is given for light polarised across c, where the crystal conducts best. That polarisation's ε₁ first rises through zero at 0.50 eV, but with an ε₂ of 50 that is too damped to count as a plasmon. The lowest zero that is sharp, or has little loss, is the plasmon at 18.33 eV.", "For light polarised across c, the ε₂ of the transitions between bands is already over 1 at 0.3 eV, the lowest energy that is looked at, so no onset is given. A clear window, in which it stays under 1 just above the plasmon, is looked for only where the plasmon lies under 5 eV.", "The absorption of a small sphere of it in water has no strong, clear peak between 0.5 and 5 eV, but rises to 59 μm² per μm³ by 5 eV. The sphere's plasmon needs ε₁ near −3.5 and a small ε₂.", "From 4.96 eV to 6.16 eV, ε₁ is negative for one polarisation and positive for another, and that is the widest of several such stretches. But to count as hyperbolic it has to be larger in size than ε₂ in both, and no such range is 0.05 eV wide. Within that stretch it comes nearest at 5.36 eV, where ε is 0.05 + 7.5i across c and −1.0 + 7.7i along c.", "The order of its spins splits polarisations that the structure makes alike, so its contrast between polarisations and any hyperbolic range may owe something to that order, and aren't given as values.", "The remaining notes are on the crystal's structure and ground state.", "A non-collinear magnetic order, of which none was calculated, is likely to be lower.", "In its magnetic order, a distortion shifts atoms by up to 0.02 Å, which is averaged out in the structure that is given."]}, "run_times": {"this_property": ["r²SCAN single point with independent-particle optics (8 atoms, 810 k-points, 405-point k-mesh for the optics, 118 bands, k·p interpolation between the k-points, spin-polarised): 52 s on 16 vCPUs (AMD EPYC)."]}}